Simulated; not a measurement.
{"material": "amorphous Hf₈₆La₁₄ oxide", "nominal_atomic_percent": {"Hf": 29.35, "La": 4.78, "O": 65.87}, "how_its_cells_were_made": "The learned potential PET-MAD-S 1.6 cooled 6 melts of about 99 atoms (starting temperature 4300 to 4500 K) at 95 to 98 K/ps, with its pressure corrected to DFT's, to 45% of their starting temperature, and then to 300 K in a few ps. VASP, in r²SCAN+rVV10 without spin, then relaxed each glass's atoms and volume at 0 K. Springs kept the hot anions from pairing. So fast a quench leaves more disorder than a real glass has, and the composition may really crystallise or unmix.", "cell": "Number 6 of 6. One cell's values scatter about the glass's.", "atoms_in_the_cell": {"Hf": 29, "La": 4, "O": 64}, "structure": {"method": "A learned potential's quench, last relaxed in r²SCAN+rVV10 by our DFT code.", "cubic_cell_side_angstrom": 10.64, "positions_angstrom": {"Hf": [[10.58, 0.37, 1.47], [1.42, 4.75, 8.96], [9.85, 7.9, 2.71], [2.17, 9.48, 4.05], [8.15, 4.34, 5.46], [4.23, 4.63, 4.27], [4.95, 7.92, 6.19], [10.02, 2.38, 7.92], [4.29, 4.61, 0.09], [2.13, 6.26, 2.2], [5.12, 4.63, 7.48], [2.13, 1.75, 9.41], [7.48, 9.99, 1.36], [1.47, 9.56, 7.72], [0.39, 7.66, 10.3], [9.78, 4.22, 2.62], [4.91, 0.56, 3.84], [8.78, 5.39, 8.47], [6.74, 2.91, 2.82], [8.99, 9.86, 9.15], [4.61, 10.41, 8.44], [2.6, 2.23, 6.08], [3.44, 7.22, 9.05], [5.21, 7.96, 2.84], [2.97, 9.77, 0.68], [6.47, 7.83, 9.71], [7.04, 5.75, 1.35], [8.24, 8.15, 6.12], [7.1, 0.85, 6.66]], "La": [[7.05, 2.26, 10.06], [2.33, 2.6, 2.26], [0.74, 6.36, 5.67], [9.7, 1.04, 4.6]], "O": [[1.16, 7.8, 3.48], [10.45, 2.21, 2.3], [5.37, 7.03, 8.09], [0.57, 1.79, 6.19], [6.43, 4.25, 4.42], [9.25, 8.58, 0.18], [7.63, 6.14, 10.03], [6.83, 1.24, 1.69], [4.12, 8.72, 4.48], [0.24, 6.74, 1.44], [1.75, 6.67, 7.87], [8.94, 6.27, 6.6], [0.44, 2.96, 9.57], [4.43, 3.34, 6.13], [5.12, 6.42, 10.63], [2.3, 3.14, 7.86], [10.4, 5.89, 9.58], [6.72, 7.98, 1.26], [8.16, 3.96, 1.44], [8.42, 0.98, 8.32], [4.57, 8.86, 9.91], [3.86, 0.66, 10.15], [0.9, 0.21, 3.41], [8.5, 2.53, 6.33], [8.58, 10.16, 6.13], [2.26, 6.27, 10.57], [1.65, 0.88, 0.58], [3.31, 0.58, 5.05], [1.29, 9.16, 5.81], [2.71, 3.37, 10.52], [3.48, 8.02, 1.82], [3.55, 5.19, 8.73], [9.01, 0.52, 0.24], [10.43, 8.62, 8.39], [10.55, 4.41, 7.45], [2.86, 0.59, 7.74], [3.57, 4.74, 2.1], [8.61, 3.52, 8.98], [4.72, 2.47, 3.24], [5.66, 6.09, 2.89], [3.48, 8.74, 7.48], [0.99, 9.21, 1.22], [8.53, 2.97, 3.79], [8.63, 6.26, 2.51], [2.06, 8.8, 9.62], [9.59, 7.91, 4.69], [9.11, 9.86, 2.61], [2.47, 3.43, 4.51], [5.86, 3.94, 1.21], [5.86, 9.75, 6.86], [2.76, 6.04, 4.13], [0.41, 0.51, 8.63], [6.94, 9.91, 10.0], [7.08, 4.75, 7.17], [9.92, 4.9, 4.52], [7.86, 8.29, 8.22], [5.77, 1.36, 8.09], [6.59, 1.23, 4.74], [4.59, 5.94, 5.88], [5.49, 3.76, 9.29], [6.11, 9.77, 2.92], [3.46, 10.59, 2.47], [6.63, 7.77, 5.1], [1.04, 4.54, 2.24]]}}, "density": {"method": "The volume that VASP's r²SCAN+rVV10 gave after the learned potential's quench.", "known_error": "It was 4% from the measured density (root mean square) in 45 oxide glasses and dense films.", "g_per_cm3": 9.31}, "thermal_conductivity": {"method": "Calculated by the harmonic theory of Allen and Feldman, in r²SCAN+rVV10 without spin, by our plane-wave PAW DFT code. That relaxed the cell's atoms again at its volume, to 0.003 eV/Å, and found its force constants by perturbation theory, at 500 eV and Γ. They were interpolated to 4×4×4 wavevectors, with the long-ranged forces of the Born charges. A mode's diffusivity sums its couplings to the others by the heat flux, and we gave that sum's delta function a Gaussian's standard deviation of 1.1 meV, which is four spacings of the lower half of the modes. The modes have Bose–Einstein statistics, and the structure is frozen at every temperature. Anharmonicity, the long free paths of sound waves, any electrons' heat and a film's interfaces are left out.", "known_error": "It usually reads low, and it failed its check on films. For about 55 bulk oxide glasses at room temperature, it gave a median 0.8 of the measured value, and 0.65 to 1.1 for eight in ten. About a quarter of those were measured as diffusivities, which we multiplied by our own heat capacities. For 19 oxide and nitride films the median was 0.8 too, but that range was 0.5 to 1.6, and it predicted the changes between one laboratory's films no better than assuming none. In–Zn and In–Ga–Zn oxides read 0.45 to 0.75, and no oxide of Hf or Zr could be checked. Other temperatures are nearly unchecked, and the cold values can be much lower still, as Si₃N₄'s was at 100 K.", "at_300_k_w_per_m_k": 0.879, "along_x_y_and_z_at_300_k_w_per_m_k": [0.894, 0.884, 0.859], "by_temperature_w_per_m_k": {"100 K": 0.432, "150 K": 0.596, "200 K": 0.722, "250 K": 0.813, "300 K": 0.879, "400 K": 0.961, "500 K": 1.01, "600 K": 1.03}}, "dielectric_response": {"method": "Perturbation theory in r²SCAN+rVV10 by our DFT code, on a shifted 2×2×2 mesh, with the ions' part from the harmonic modes at Γ. One soft mode can dominate that part in a cell.", "known_error": "These weren't themselves checked against measurements. In 356 oxide cells both constants were a median 2% above those of a method in VASP, whose static constant erred by about 25% against measured oxides. That one was 1.6 to 1.8 times too high for five of nine films with much La or Zr, and only 0.4 to 0.6 of the four highest measured constants, those of Nb₂O₅, SrTa₂O₆, LaLuO₃ and a bismuth borate.", "electronic_dielectric_constant": 4.46, "static_dielectric_constant": 21.4, "mean_born_charges_e": {"Hf": 4.98, "La": 4.34, "O": -2.53}}, "run_times": ["r²SCAN+rVV10 relaxation, perturbation theory with a field and Allen–Feldman sums in our DFT code (97 atoms): 739 s on 16 vCPUs (AMD EPYC)."]}